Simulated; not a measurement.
{"formula": "Zr2ZnGa3", "space_group": "Fmmm", "property": "relaxed structure and formation energy", "method": {"name": "r²SCAN", "program": "dft", "known_error": "On alloys and other crystals with few anions or none in our tests, it missed measured formation enthalpies by 0.05 eV per atom and volumes by 1.5% on average. Its competing phases and elements may have used any of our builds. Put on one zero, their energies agreed within 0.13 meV per atom in nine of ten, but about one magnetic run in fifty ended in another state."}, "notes": ["A learned potential took the relaxation's first steps, and DFT finished it. No distortion of lower symmetry was looked for, except any that an order of spins or orbitals brings, so the crystal may be unstable against one.", "The hull is built from a list of measured and predicted phases of these elements, in the same method. Most of those were relaxed by a learned potential and then loosely by DFT, which in a few left the potential's cell as it was.", "In our tests the cohesive energies of 22 transition metals missed by 0.4 eV per atom on average, and a compound carries its elements' errors in proportion.", "The states at the Fermi level are averaged over about 0.1 eV.", "A label such as Zr1 counts that element's sites, in the structure's order.", "The formation energy is relative to ω-Zr (lower in r²SCAN than its usual form), hcp Zn and α-Ga."], "values": {"formation_energy_eV_per_atom": -0.562, "energy_above_hull_meV_per_atom": 48, "cohesive_energy_eV_per_atom": 4.12, "band_gap_eV": 0.0, "states_at_fermi_level_per_eV_per_atom": 0.28, "unenhanced_sommerfeld_coefficient_mJ_per_K2_per_mol_of_atoms": 0.66, "density_g_per_cm3": 7.34, "volume_Å3_per_atom": 17.23, "magnetic_order": "none", "dimensions_of_bonding": 3, "is_polar": false, "nearest_neighbours_Å": {"Zn–Ga": 2.42, "Zr–Ga": 2.95}, "neighbours": {"Zr1": "8 Ga at 2.95 Å, 4 Zn at 2.96 Å and 2 Zr at 3.34 Å", "Zr2": "10 Ga (4 at 2.95 and 6 at 2.97 Å), 2 Zn at 2.96 Å and 2 Zr at 3.32 and 3.36 Å", "Zn": "3 Ga at 2.42 Å and 6 Zr at 2.96 Å", "Ga1": "1 Zn at 2.42 Å, 2 Ga at 2.47 Å and 6 Zr (4 at 2.95 and 2 at 2.97 Å)", "Ga2": "1 Zn at 2.42 Å, 2 Ga at 2.46 and 2.47 Å and 6 Zr (4 at 2.95 and 2 at 2.97 Å)"}, "lowest_mixture_of_other_formulas": [{"formula": "Zr2Ga3", "space_group": "Fdd2", "share_of_atoms": 0.556, "formation_energy_eV_per_atom": -0.686, "structure_is_from": "the Materials Project"}, {"formula": "Zr2Zn3Ga3", "space_group": "Pmmm", "share_of_atoms": 0.444, "formation_energy_eV_per_atom": -0.514, "structure_is_from": "the Materials Project"}], "energy_above_that_mixture_meV_per_atom": 48}, "structure": {"cell": {"a": 6.675, "b": 8.456, "c": 14.65}, "sites": [["Zr", "8f", 0.25, 0.25, 0.25], ["Zr", "8g", 0.2485, 0, 0], ["Zn", "8i", 0, 0, 0.3334], ["Ga", "8i", 0, 0, 0.1683], ["Ga", "16m", 0, 0.2475, 0.4161]], "relaxed_in": "r²SCAN", "before_relaxation": {"source": "a calculated one from the Alexandria database", "space_group": "Fmmm", "cell": {"a": 6.623, "b": 8.575, "c": 14.867}, "sites": [["Zr", "8f", 0.25, 0.25, 0.25], ["Zr", "8g", 0.2484, 0, 0], ["Zn", "8i", 0, 0, 0.3334], ["Ga", "8i", 0, 0, 0.1683], ["Ga", "16m", 0, 0.2475, 0.4162]]}}, "notes_on_the_results": {"notes": ["Another structure of this formula, one built by analogy with a form of Zr₂ZnAl₃, in space group R-3m, lies 5 meV per atom above the crystal, which counts as a tie, and its volume is about 2% smaller.", "No lower state came from starting with parallel spins.", "Its electrons could fill whole bands, but these overlap the next by at least 1.60 eV."]}, "run_times": {"relaxation_and_ground_state": ["The learned potential PET-MAD, first guess at the structure, which DFT may not use (12 atoms): 10 s on 4 vCPUs (AMD EPYC).", "r²SCAN single point, 4 runs (12 atoms): from 10 s (189 k-points, light settings) to 28 s (189 k-points, spin-polarised, light settings) on 4 vCPUs, summing to 69 s.", "r²SCAN single point (12 atoms, 504 k-points): 15 s on 16 vCPUs (Intel Xeon).", "r²SCAN relaxation (12 atoms, 189 k-points, 5 steps): 6 s on 16 vCPUs (AMD EPYC).", "r²SCAN single point with band energies (12 atoms, 240 k-points, bands at 183 k-points): 19 s on 16 vCPUs (Intel Xeon).", "Together these used 16 vCPU-minutes."]}}